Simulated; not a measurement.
{"reaction": "WCl5(SMe2) → WCl5 + Me2S", "what": "Loss of SMe2 from pentachloro(dimethyl sulfide)tungsten as a neutral molecule, in the gas", "ligands": {"SMe2": "dimethyl sulfide"}, "about": "Each species is calculated as one uncharged molecule in vacuum, in its lowest form found, whatever its form in a real solid, liquid or vapour. Molecules are chosen to fill series, and some have never been made.", "series": ["Loss of SMe2 from MCl5(SMe2) as a neutral molecule, in the gas", "Loss of L from WCl5L as a neutral molecule, in the gas"], "method": {"program": "The DFT code, in Gaussian basis sets, with all electrons and scalar relativity (X2C).", "structures": "Shapes, conformers and spins were searched with the learned potential OrbMol-v2. The lowest few of each spin were then relaxed in PBE0-D3(BJ), which also gave the harmonic vibrations. That used x2c-TZVPPall on C and H, and the energies' basis on other atoms.", "energies": "Single points on those structures, each with a search for lower electronic states, in x2c-TZVPPall (quadruple zeta from K on) with added diffuse functions, and with no counterpoise correction. Open shells are unrestricted, and so is a singlet where that lowers it. Each species has the spin that is lowest in ωB97M-V, which is the main method. ωB97M(2) is a double hybrid. Its second-order term can fail badly for a partly filled d shell, above all in the first row.", "CCSD(T)": "On restricted Hartree–Fock orbitals, in x2c-TZVPPall, plus MP2's change on going to x2c-QZVPPall with added diffuse functions. Hf to Hg instead have cc-pwCVTZ-PP and cc-pwCVQZ-PP, with core potentials. The valence is correlated, with any shells just under it, and the rest is frozen. It isn't extrapolated to a complete basis.", "thermal_terms": "An ideal gas at 1 bar, of rigid rotors with PBE0-D3(BJ)'s unscaled harmonic vibrations. The entropy of modes under about 100 cm⁻¹ is damped by Grimme's formula. Only one conformer counts, so entropies and free energies of floppy molecules are rough. All the methods share these terms, and the spin–orbit shift.", "charges_and_bond_orders": "Intrinsic charges and spin populations come from the DFT code's own form of intrinsic atomic orbitals, and bond orders are Wiberg–Mayer indices in similar orbitals.", "spin_orbit_coupling": "Its shift is that of self-consistent two-component PBE0, in a triple-zeta basis with spin–orbit core potentials on heavy atoms. A light degenerate radical has its first-order lowering instead, and a free F, Cl or Br atom has its hydride's shift plus that lowering (an atom's from the DFT code's built-in PBE atom)."}, "check_against_measurements": "On 25 measured binding enthalpies of neutral ligands (mostly CO on transition metals, and amines and ethers on group 13), ωB97M-V is off by a mean of 13 kJ/mol (12%), and misses the marks that were set beforehand. Its changes between like molecules are 52% off, and 23 of the 27 clear ones have the right sign. The other methods' mean errors are PBE0-D3(BJ) 14% (a miss), r²SCAN-D4 17% (a miss), ωB97M(2) 27% (a miss), CCSD(T) 9.9% on 18. CCSD(T)'s leaves out 2 cases with a free Cu atom or opposed spins, withheld by a rule made after this check showed that such values can be far off.", "check_of_the_search": "Of 139 random reactions that were searched again, with 2.5 times the effort and other random starts, 0 of 263 species and 2 of 32 saddles came out over 4 kJ/mol lower. The largest fall in a barrier was 41 kJ/mol (13%). The reaction enthalpies moved by a mean of 0.1 kJ/mol (0.04%). That leaves out 1 whose repeat hadn't ended.", "doubts": ["WCl5 has a degenerate ground state, whose spin–orbit lowering (about 13 kJ/mol to first order) is treated only roughly, and may be missed in part or wholly. Every method shares that error."], "products_less_reactants": {"enthalpy_at_298_K_kJ_per_mol": {"ωB97M-V": 92.0, "PBE0-D3(BJ)": 97.4, "r²SCAN-D4": 91.8, "ωB97M(2)": 99.2, "CCSD(T)": 94.0}, "agreement": "The 5 values agree on its sign. They span 7 kJ/mol, or 8% of ωB97M-V's.", "its_parts_kJ_per_mol": {"ωB97M-V electronic energy": 102.0, "spin–orbit shift": -3.4, "PBE0-D3(BJ) zero-point energy": -6.6, "heating to 298 K": 0.0}, "PBE0-D3(BJ)_entropy_at_298_K_J_per_mol_K": 167, "ωB97M-V_Gibbs_energy_at_1_bar_kJ_per_mol": {"298 K": 42, "500 K": 8, "700 K": -24}, "D3(BJ)_dispersion's_part_of_PBE0's_value_kJ_per_mol": 28.8}, "the_broken_bond_in_PBE0-D3(BJ)": {"ligand": "SMe2", "distances_Å": {"W–S": 2.607}, "bond_order": 0.43, "relaxed_force_constant_N_per_m": 81, "ligand's_intrinsic_charge_e": 0.31, "ligand's_Bader_charge_e": 0.2, "electronic_energy_to_part_the_unrelaxed_fragments_kJ_per_mol": 161, "their_relaxation_afterwards_kJ_per_mol": {"the rest": -51, "the ligand": -2}}, "ceilings_on_the_rate": {"method": "A rough ceiling, as no path was searched: the equilibrium constant, times the rate at which the two products would rejoin if every collision of hard spheres 5 Å across did so, and at most kT/h. A barrier to rejoining, a change of spin or the need to line up makes the real rate lower, perhaps by powers of ten. It's the forward rate alone, in the high-pressure limit, so a small molecule at a reactor's pressure can be far slower, and a surface far faster. The rates aren't checked against measurements, and an error of 10 kJ/mol changes one 8-fold at 300 °C. The methods share their entropies, whose error can be tenfold too, and isn't in the spread.", "200 °C": {"log10_of_the_rate_per_s": {"ωB97M-V": 8.3, "PBE0-D3(BJ)": 7.7, "r²SCAN-D4": 8.3, "ωB97M(2)": 7.5, "CCSD(T)": 8.1}, "spread_across_methods_in_powers_of_ten": 0.8, "in_ωB97M-V": {"set_by": "the products' parting", "ΔH_kJ_per_mol": 89, "log10_of_the_prefactor_of_exp(−ΔH/RT)_per_s": 18.2}}, "300 °C": {"log10_of_the_rate_per_s": {"ωB97M-V": 10.0, "PBE0-D3(BJ)": 9.5, "r²SCAN-D4": 10.0, "ωB97M(2)": 9.4, "CCSD(T)": 9.8}, "spread_across_methods_in_powers_of_ten": 0.7, "in_ωB97M-V": {"set_by": "the products' parting", "ΔH_kJ_per_mol": 88, "log10_of_the_prefactor_of_exp(−ΔH/RT)_per_s": 18.0}}, "400 °C": {"log10_of_the_rate_per_s": {"ωB97M-V": 11.2, "PBE0-D3(BJ)": 10.8, "r²SCAN-D4": 11.2, "ωB97M(2)": 10.6, "CCSD(T)": 11.0}, "spread_across_methods_in_powers_of_ten": 0.6, "in_ωB97M-V": {"set_by": "the products' parting", "ΔH_kJ_per_mol": 86, "log10_of_the_prefactor_of_exp(−ΔH/RT)_per_s": 17.9}}}, "species": [{"species": "WCl5(SMe2)", "name": "pentachloro(dimethyl sulfide)tungsten", "formula": "C2H6Cl5SW", "spin": "doublet", "⟨S²⟩_in_ωB97M-V": 0.755, "starts_relaxed": {"by the learned potential": 40, "by DFT, until clearly higher": 2}, "in_PBE0-D3(BJ)": {"bonds_to_the_centre": [{"ligand": "Cl", "count": 2, "distances_Å": {"W–Cl": 2.324}, "bond_order": 0.82, "relaxed_force_constant_N_per_m": 199, "ligand's_intrinsic_charge_e": -0.36}, {"ligand": "Cl", "count": 2, "distances_Å": {"W–Cl": 2.263}, "bond_order": 0.96, "relaxed_force_constant_N_per_m": 257, "ligand's_intrinsic_charge_e": -0.26}, {"ligand": "Cl", "count": 1, "distances_Å": {"W–Cl": 2.294}, "bond_order": 0.9, "relaxed_force_constant_N_per_m": 205, "ligand's_intrinsic_charge_e": -0.29}, {"ligand": "SMe2", "count": 1, "distances_Å": {"W–S": 2.607}, "bond_order": 0.43, "relaxed_force_constant_N_per_m": 81, "ligand's_intrinsic_charge_e": 0.31}], "angles_degrees": {"Cl–W–Cl": [90, 92, 96, 100, 164, 177], "Cl–W–S": [81, 83, 88, 179]}, "centre's_charge_e": {"intrinsic": 1.2, "Bader": 2.31}, "centre's_intrinsic_spin_population": 0.85, "dipole_moment_D": 5.74, "highest_filled_level_eV": -6.59, "orbital_gap_eV": 2.44, "zero_point_energy_kJ_per_mol": 222.3, "entropy_at_298_K_J_per_mol_K": 523, "strongest_harmonic_infrared_bands_[cm⁻¹,km/mol]": [[349, 135], [362, 111], [378, 97], [397, 32], [1456, 23]], "atoms_Å": "W 0.000 0.000 0.000; Cl 0.824 -1.194 -1.815; Cl -0.726 1.154 1.882; Cl -1.809 0.668 -1.183; Cl -0.806 -1.927 0.885; Cl 1.336 1.776 -0.568; C 3.501 -0.745 0.214; S 2.112 -0.725 1.346; C 2.585 0.646 2.399; H 3.581 0.212 -0.300; H 3.317 -1.536 -0.508; H 4.402 -0.960 0.786; H 2.699 1.553 1.808; H 1.791 0.780 3.130; H 3.516 0.384 2.899"}}, {"species": "WCl5", "name": "tungsten pentachloride", "formula": "Cl5W", "spin": "doublet", "⟨S²⟩_in_ωB97M-V": 0.755, "starts_relaxed": {"by the learned potential": 16, "by DFT, until clearly higher": 6}, "in_PBE0-D3(BJ)": {"bonds_to_the_centre": [{"ligand": "Cl", "count": 2, "distances_Å": {"W–Cl": 2.3}, "bond_order": 0.88, "relaxed_force_constant_N_per_m": 226, "ligand's_intrinsic_charge_e": -0.32}, {"ligand": "Cl", "count": 2, "distances_Å": {"W–Cl": 2.233}, "bond_order": 1.04, "relaxed_force_constant_N_per_m": 250, "ligand's_intrinsic_charge_e": -0.21}, {"ligand": "Cl", "count": 1, "distances_Å": {"W–Cl": 2.219}, "bond_order": 1.07, "relaxed_force_constant_N_per_m": 264, "ligand's_intrinsic_charge_e": -0.18}], "angles_degrees": {"Cl–W–Cl": [89, 91, 116, 122, 177]}, "centre's_charge_e": {"intrinsic": 1.24, "Bader": 2.3}, "centre's_intrinsic_spin_population": 0.86, "dipole_moment_D": 0.67, "highest_filled_level_eV": -6.97, "orbital_gap_eV": 2.32, "zero_point_energy_kJ_per_mol": 17.0, "entropy_at_298_K_J_per_mol_K": 407, "strongest_harmonic_infrared_bands_[cm⁻¹,km/mol]": [[120, 22], [369, 156], [397, 149], [417, 9], [426, 81]], "atoms_Å": "W 0.000 0.000 0.000; Cl 0.737 0.326 -2.154; Cl -2.106 0.159 -0.725; Cl -0.787 -0.233 2.148; Cl 1.057 -1.947 0.122; Cl 0.979 1.917 0.596"}}, {"species": "Me2S", "name": "dimethyl sulfide", "formula": "C2H6S", "smiles": "CSC", "spin": "singlet"}], "run_times": ["search over shapes, conformers and spins, with the learned potential OrbMol-v2, 3 runs (6 to 15 atoms): 14 to 137 s each on 4 vCPUs (AMD EPYC).", "PBE0-D3(BJ) relaxations and vibrations, in the DFT code (15 atoms): 2,879 s on 8 vCPUs (AMD EPYC).", "single points in four functionals, with PBE0's charges and bond orders, in the DFT code (15 atoms): 441 s on 8 vCPUs (AMD EPYC).", "PBE0-D3(BJ) relaxations and vibrations, in the DFT code, 2 runs (6 to 9 atoms): 12 to 1,772 s each on 4 vCPUs (AMD EPYC).", "single points in four functionals, with PBE0's charges and bond orders, in the DFT code, 2 runs (6 to 9 atoms): 29 to 186 s each on 4 vCPUs (AMD EPYC).", "PBE0 single points without and with spin–orbit coupling, in the DFT code (15 atoms): 267 s on 8 vCPUs (AMD EPYC).", "CCSD(T) in a triple-zeta basis, and MP2 in a quadruple-zeta one, in the DFT code (15 atoms): 157 s on one H200.", "PBE0 single points without and with spin–orbit coupling, in the DFT code, 2 runs (6 to 9 atoms): 4 to 89 s each on 4 vCPUs (AMD EPYC).", "CCSD(T) in a triple-zeta basis, and MP2 in a quadruple-zeta one, in the DFT code (6 atoms): 639 s on 16 vCPUs (AMD EPYC).", "CCSD(T) in a triple-zeta basis, and MP2 in a quadruple-zeta one, in the DFT code (9 atoms): 10 s on 8 vCPUs (AMD EPYC).", "PBE0-D3(BJ) single points of the two unrelaxed fragments, in the DFT code (6 atoms): 23 s on 8 vCPUs (AMD EPYC)."]}